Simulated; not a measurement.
{"formula": "C8H6Br4", "space_group": "P-1", "property": "band gap", "method": {"name": "HSE06, without phonons or spin–orbit coupling, but for the values that name the coupling", "program": "dft", "known_error": "In our tests on crystals of molecules or rare-gas atoms, HSE06's gap was 2 to 4.6 eV narrower than our G₀W₀'s and 3.8 narrower than one measured band gap, though 0.3 above one edge of absorption."}, "notes": ["HSE06's band edges were sought on its k-mesh, at points where the ground state's bands lie at or near their edges, and where its own levels pointed to a narrower gap. So a place that symmetry doesn't fix is usually taken from those bands, and is only rough.", "Coordinates of k are in the reciprocal axes of the conventional cell."], "values": {"band_gap_eV": 4.2, "gap_type": "indirect", "valence_top_at": "zone-boundary point k = (0, 0, 0.5)", "conduction_bottom_at": "near k = (0.17, 0.38, −0.64)", "least_direct_gap_eV": 4.3, "least_direct_gap_at": "near k = (0.05, 0.35, 0.31)", "band_gap_with_spin_orbit_eV": 4.2}, "structure": {"cell": {"a": 6.963, "b": 7.533, "c": 10.415, "alpha": 108.97, "beta": 97.16, "gamma": 90.1}, "sites": [["C", "2i", 0.1658, 0.4266, 0.1892], ["C", "2i", 0.1839, 0.056, 0.2444], ["C", "2i", 0.2045, 0.4102, 0.3283], ["C", "2i", 0.2203, 0.2396, 0.3557], ["C", "2i", 0.2313, 0.5787, 0.4382], ["C", "2i", 0.2674, 0.2426, 0.4904], ["C", "2i", 0.275, 0.5796, 0.5719], ["C", "2i", 0.2949, 0.4104, 0.5979], ["H", "2i", 0.1461, 0.0629, 0.1423], ["H", "2i", 0.1646, 0.572, 0.1925], ["H", "2i", 0.2181, 0.7104, 0.4174], ["H", "2i", 0.2823, 0.11, 0.5098], ["H", "2i", 0.2952, 0.7119, 0.6555], ["H", "2i", 0.3321, 0.4107, 0.7022], ["Br", "2i", 0.0356, 0.0835, 0.7259], ["Br", "2i", 0.0919, 0.6777, 0.9086], ["Br", "2i", 0.3679, 0.3172, 0.0748], ["Br", "2i", 0.4157, 0.9038, 0.2305]], "relaxed_in": "r²SCAN+rVV10", "starting_structure": "a measured one from the Crystallography Open Database"}, "ground_state": {"method": "r²SCAN+rVV10", "program": "dft", "energy_above_hull_meV_per_atom": 167, "band_gap_eV": 3.48, "magnetic_order": "none"}, "notes_on_the_results": {"notes": ["Spin–orbit coupling doesn't change the gap in r²SCAN on this structure, and so is taken not to change HSE06's.", "The remaining notes are on the crystal's structure and ground state.", "Its volume ends 5% smaller than in the measured structure from which it began. The calculation leaves out thermal and zero-point expansion."]}, "run_times": {"this_property": ["HSE06 single point with band energies (36 atoms, 12 k-points, bands at 6 k-points): 37 s on 16 vCPUs (Intel Xeon).", "r²SCAN single point, 2 runs (36 atoms): 4 s (24 k-points) and 7 s (90 k-points) on 16 vCPUs (AMD EPYC).", "r²SCAN single point with band energies, 3 runs (36 atoms, 24 k-points): from 6 s (bands at 37 k-points) to 11 s (bands at 30 k-points) on 16 vCPUs, summing to 25 s.", "r²SCAN+SOC single point with band energies (36 atoms, 24 k-points, with a search for the band edges over many further k-points): 57 s on 16 vCPUs (Intel Xeon).", "Together these used 35 vCPU-minutes.", "Of these, the runs added for a study of the band edges with spin–orbit coupling (methods run: r²SCAN, r²SCAN+SOC) used 25 vCPU-minutes.", "A calculation may also rest on runs that weren't added for it."]}}